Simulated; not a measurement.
{"fragment": "NCHO", "formula": "CHNO", "face": "Cu(111)", "about": "Part of a network of reactions for the thermal atomic layer deposition of Cu on itself. The slab was cut from the crystal at rev-vdW-DF2's lattice (a = 3.608 Å), and is 6.2 Å thick, with its lowest 50% of atoms held. In rev-vdW-DF2's tests of this slab with Cl, CO and an adatom, a finer k-mesh than the energies' moved an energy of adsorption by up to 0.02 eV (1.4%), a wider cell (where the site was the same) by 0.03 eV (2.2%), and more held layers by 0.04 eV (3.0%), where the percentages are of those energies' mean size.", "method": "Plane-wave PAW DFT. rev-vdW-DF2 made the structures and vibrations, from starts that learned potentials proposed, and r²SCAN+rVV10, optB88-vdW and RPBE are single points on those structures. optB88-vdW is close kin to rev-vdW-DF2, so their agreement shows little, and RPBE has no dispersion, so it binds large fragments too weakly. A star marks what is adsorbed. Each fragment is alone in its cell on a clean face, where a film that grows is crowded and rough. Energies are electronic, with no zero-point energy unless they say so. The slab is Cu64, with its lowest 32 atoms held, in a cell of 0.90 nm² by 22.5 Å, with a dipole correction. Its k-mesh is 2×2 shifted for structures and 4×4 shifted for energies, which are extrapolated from a Gaussian smearing of 0.2 eV. Each energy had a search for lower electronic states. rev-vdW-DF2's also tested for a magnet, and the other methods have spin only where it found one. Free molecules and solids were relaxed in rev-vdW-DF2 too, in cells and meshes of their own, and each method has one cutoff for them and the slab. Atoms count as bonded within 1.22 times the sum of their covalent radii plus 0.1 Å, and hollows of different stacking aren't told apart. Wavenumbers are with the slab held still, so by the reduced mass the stretch of a bond to one of its atoms is too low, by up to about half where that atom is much the lighter.", "search": "The learned potential PET-MAD relaxed 112 starts, which were made by docking it at random sites. It then tried 64 changes to the lowest. Another learned potential relaxed 144 more starts. DFT relaxed 3 of the proposed structures.", "known_errors": ["Against 9 binding energies of H, O and small molecules on Ru, Rh and Ir, derived from measurements, the mean absolute error was 0.33 eV (29% of the mean size) in rev-vdW-DF2, 0.49 (43%) in r²SCAN+rVV10, 0.33 (29%) in optB88-vdW and 0.29 (25%) in RPBE. In rev-vdW-DF2, all of them were too strong. RPBE's error is mostly that of NH₃ and two alkanes, which it binds too weakly or not at all. In rev-vdW-DF2, 7 differences between them of over 0.2 eV (0.61 on average) were 25% off, and 100% had the right sign. So rev-vdW-DF2 missed our pass mark (0.2 eV and 25%, with differences under 50% off and 85% right in sign). Trends between faces are barely tested. No measured case had a halogen, a precursor or a large ligand, or was on Mo or a compound.", "A random 75 early fragments were searched again, about three times as hard and from another seed. In rev-vdW-DF2 that found a state over 0.1 eV lower (3% of a mean formation energy) in 6 of them, by at most 0.8 eV. The larger ones among them had had about 50 to 65 starts on PET-MAD, where later ones have 112."], "formation_energy_eV": {"reaction": "NH3(g) + CH4(g) + H2O(g) → NCHO* + 4 H2(g)", "rev-vdW-DF2": 2.44, "r²SCAN+rVV10": 2.47, "optB88-vdW": 2.31, "RPBE": 3.41, "range": "1.10 eV, 41% of their mean size (0.16 eV without RPBE)", "signs": "agree"}, "in_rev-vdW-DF2": {"bonded": "N to 3 Cu; O to 1 Cu", "bonds_to_the_slab_Å": {"N1–Cu(s)": [1.95, 1.97, 1.97], "O4–Cu(s)": [2.09]}, "own_bonds_Å": {"N1–C2": 1.34, "C2–H3": 1.11, "C2–O4": 1.27}, "bader_charge_e": -0.97, "bader_charges_e": {"N1": -1.22, "C2": 1.3, "H3": 0.07, "O4": -1.11}, "work_function_eV": {"clean": 5.02, "with_it": 4.96}, "d_band_centre_of_the_bonded_atoms_when_clean_eV": -2.44, "largest_move_of_a_slab_atom_Å": 0.23, "wavenumbers_cm-1": "86 177 185 238 300 356 730 945 1226 1285 1385 2922", "poses_and_their_eV_above_it_on_the_structures_mesh": [["N to 3 Cu; O to 1 Cu", 0.0], ["N to 3 Cu; O to 1 Cu", 0.04], ["N to 3 Cu", 0.19]], "structure_Å": "N1 0.00 0.00 1.24; C2 0.75 -0.43 2.26; H3 0.39 -0.21 3.29; O4 1.84 -1.06 2.16; Cu(s) -0.17 -1.48 -0.06; Cu(s) -1.45 0.84 0.22; Cu(s) 1.19 0.89 -0.06; Cu(s) 2.43 -1.40 0.18"}, "run_times": ["a search for a fragment's poses with the learned potential PET-MAD (68 atoms): 309 s on 16 vCPUs (Intel Xeon).", "relaxations with a learned potential, and not DFT (68 atoms): 25 s on one shared H100.", "rev-vdW-DF2 relaxation of a slab, 4 runs (64 to 68 atoms): 33 to 102 s each on 16 vCPUs (AMD EPYC, Intel Xeon).", "rev-vdW-DF2 single point on a slab, with a search for lower electronic states, 3 runs (64 to 68 atoms): 61 to 376 s each on 16 vCPUs (AMD EPYC, Intel Xeon).", "r²SCAN+rVV10 single point on a slab, with a search for lower electronic states, 2 runs (64 to 68 atoms): 156 to 828 s each on 16 vCPUs (AMD EPYC, Intel Xeon).", "optB88-vdW single point on a slab, with a search for lower electronic states, 2 runs (64 to 68 atoms): 51 to 116 s each on 16 vCPUs (AMD EPYC, Intel Xeon).", "RPBE single point on a slab, with a search for lower electronic states, 2 runs (64 to 68 atoms): 42 to 151 s each on 16 vCPUs (AMD EPYC, Intel Xeon).", "rev-vdW-DF2 force constants of an adsorbate by finite differences in the DFT code (68 atoms): 784 s on 16 vCPUs (AMD EPYC)."]}